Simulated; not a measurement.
{"formula": "Ga4TiO8", "space_group": "C2/m", "property": "surface energy and band edges", "of": {"face": "(0 0 1)", "termination": "O, with Ga at 0.75 Å beneath it as cut"}, "method": {"name": "r²SCAN on a slab, with HSE06 for the band edges that are marked so", "program": "dft", "known_error": "In our tests on ten faces, ionisation energies were on average 0.4 eV off in HSE06 and 0.8 in r²SCAN, and up to 1.1 and 1.7 too low (MgO), and seven faces' affinities 0.3 and 0.4 eV off on average, and up to 0.9 and 1.2; the surface energy is untested."}, "notes": ["The band edges are the crystal's own, and leave out the face's states in the gap.", "The cut breaks 21.6 Ga–O (2.06 Å) bonds per nm², for the two new faces together.", "The slab is bare and stoichiometric. A learned potential (PET-OMat) chose its cut and starting positions, from which r²SCAN relaxed it, with its middle held. A reconstruction may have been missed.", "The remaining notes are on the crystal's structure and ground state.", "The gap in r²SCAN is typically 20 to 30% too narrow, by our tests."], "structure": {"cell": {"a": 12.234, "b": 3.023, "c": 9.495, "beta": 124.29}, "sites": [["Ga", "4i", 0.2402, 0, 0.6362], ["Ga", "4i", 0.4642, 0, 0.2877], ["Ti", "2a", 0, 0, 0], ["O", "4i", 0.1076, 0, 0.6891], ["O", "4i", 0.1657, 0, 0.2202], ["O", "4i", 0.3547, 0, 0.5406], ["O", "4i", 0.4428, 0, 0.0794]], "relaxed_in": "r²SCAN", "starting_structure": "a calculated one from the Materials Project", "slab": {"atoms": 39, "thickness_A": 23.5, "surface_cell": {"a": 3.02, "b": 6.3, "gamma": 103.9}}}, "values": {"surface_energy_J_per_m2": 1.27, "ionisation_energy_eV": 8.54, "electron_affinity_eV": 5.55, "ionisation_energy_hse06_eV": 9.38, "electron_affinity_hse06_eV": 5.12, "gap_at_face_eV": 1.46, "filled_surface_states_above_valence_top_eV": 1.53, "tensile_surface_stress_averaged_over_directions_N_per_m": 2.4, "outer_atoms_move_out_from_slab_middle_A": {"O": -0.06}}, "ground_state": {"method": "r²SCAN", "program": "dft", "energy_above_hull_meV_per_atom": 5, "magnetic_order": "none"}, "run_times": {"this_property": ["The learned potential PET-OMat, first guess at the structure, which DFT may not use (13 atoms): 12 s on 4 vCPUs (Intel Xeon).", "The learned potential PET-OMat, screening and relaxations of candidate slabs, 3 runs (at most 128 atoms): from 90 s (1 face) to 10 min (15 faces) on 16 vCPUs (AMD EPYC), summing to 14 min.", "r²SCAN relaxation in a fixed cell, 6 runs (cell with vacuum): from 12 s (26 atoms, 18 k-points, 6 steps) to 2.0 min (156 atoms, 4 k-points, 8 steps) on 16 vCPUs (AMD EPYC), summing to 4.3 min.", "r²SCAN single point, 7 runs: from 10 s (13 atoms, 112 k-points) to 27 s (13 atoms, 84 k-points) on 4 vCPUs, summing to 2.2 min.", "r²SCAN single point, 5 runs (cell with vacuum): from 13 s (39 atoms, 21 k-points) to 77 s (156 atoms, 6 k-points) on 16 vCPUs (AMD EPYC), summing to 2.9 min.", "r²SCAN single point with band energies, 3 runs (cell with vacuum): from 29 s (39 atoms, 28 k-points, bands at 31 k-points) to 2.4 min (156 atoms, 6 k-points, bands at 14 k-points) on 16 vCPUs (AMD EPYC), summing to 3.4 min.", "r²SCAN single point with band energies, 2 runs (13 atoms, bands at 1 k-point): 7 s (81 k-points) and 7 s (54 k-points) on 4 vCPUs (AMD EPYC).", "HSE06 single point with band energies (13 atoms, 81 k-points, bands at 1 k-point): 24 s on 16 vCPUs (AMD EPYC).", "HSE06 single point, 2 runs (26 atoms, 8 k-points, cell with vacuum): 2.0 to 2.9 min each on 16 vCPUs (AMD EPYC).", "HSE06 single point (104 atoms, 4 k-points, cell with vacuum): 2.8 h on 32 vCPUs (AMD EPYC).", "Together these used 99 vCPU-hours.", "These runs were for 3 cuts of its faces together."]}}